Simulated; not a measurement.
{"formula": "LaCo2Ge2", "space_group": "P4/nmm", "property": "relaxed structure and formation energy", "method": {"name": "r²SCAN", "program": "dft", "known_error": "On magnetic metals in our tests, it missed measured formation enthalpies by 0.08 eV per atom and volumes by 2% on average. Its competing phases and elements may have used any of our builds. Put on one zero, their energies agreed within 0.13 meV per atom in nine of ten, but about one magnetic run in fifty ended in another state."}, "notes": ["A learned potential took the relaxation's first steps, and DFT finished it. No distortion of lower symmetry was looked for, except any that an order of spins or orbitals brings, so the crystal may be unstable against one.", "The hull is built from a list of measured and predicted phases of these elements, in the same method. Most of those were relaxed by a learned potential and then loosely by DFT, which in a few left the potential's cell as it was.", "In our tests the cohesive energies of 22 transition metals missed by 0.4 eV per atom on average, and a compound carries its elements' errors in proportion.", "The states at the Fermi level are averaged over about 0.1 eV.", "A label such as Co1 counts that element's sites, in the structure's order.", "The formation energy is relative to double hcp La, ferromagnetic fcc Co (lower in r²SCAN than its usual form) and diamond Ge.", "r²SCAN puts the magnetic metals Cr, Fe and Co too low in energy beside many of their compounds, so one that has been made can seem unstable, most of all where that element is among its competing phases. In our tests, the formation energies of CoSb, Co₂P, Zr₂Co, HfCo₂, FeGe, FeSi and Cr₃Si lay about 0.1 to 0.2 eV per atom above measured ones, but those of Pt's alloys with Cr or Fe (CrPt₃, FePt, FePt₃ and Fe₃Pt) lay about as far below.", "r²SCAN can give a metal moments that are too large, or that the real one lacks, and can choose the wrong order."], "caution": "Some of these results are doubtful; see the notes after them.", "values": {"formation_energy_eV_per_atom": -0.459, "energy_above_hull_meV_per_atom": 78, "cohesive_energy_eV_per_atom": 4.69, "band_gap_eV": 0.0, "states_at_fermi_level_per_eV_per_atom": 0.73, "unenhanced_sommerfeld_coefficient_mJ_per_K2_per_mol_of_atoms": 1.71, "density_g_per_cm3": 7.8, "volume_Å3_per_atom": 17.12, "magnetic_order": "antiferromagnetic", "kind_of_order_is_decided_in_this_method": true, "net_moment_μB_per_formula_unit": 0.0, "dimensions_of_bonding": 3, "is_polar": false, "nearest_neighbours_Å": {"Co–Ge": 2.4, "La–Ge": 3.19}, "neighbours": {"La": "8 Ge at 3.19 Å and 8 Co (4 at 3.20 and 4 at 3.25 Å) [1 more Ge at 3.76 Å]", "Co1": "4 Ge at 2.45 Å, 4 Co at 2.96 Å and 4 La at 3.25 Å", "Co2": "5 Ge (4 at 2.40 and 1 at 2.43 Å) and 4 La at 3.20 Å", "Ge1": "4 Co at 2.40 Å, 4 Ge at 2.96 Å and 4 La at 3.19 Å", "Ge2": "5 Co (1 at 2.43 and 4 at 2.45 Å) and 4 La at 3.19 Å [1 more La at 3.76 Å]"}, "lowest_mixture_of_other_formulas": [{"formula": "LaCoGe2", "space_group": "Cmcm", "share_of_atoms": 0.8, "formation_energy_eV_per_atom": -0.655, "structure_is_from": "the Materials Project"}, {"formula": "Co", "share_of_atoms": 0.2}], "energy_above_that_mixture_meV_per_atom": 65}, "structure": {"origin_choice": 2, "cell": {"a": 4.181, "c": 9.794}, "sites": [["La", "2c", 0.25, 0.25, 0.2535], ["Co", "2a", 0.75, 0.25, 0], ["Co", "2c", 0.25, 0.25, 0.6211], ["Ge", "2b", 0.75, 0.25, 0.5], ["Ge", "2c", 0.25, 0.25, 0.8694]], "relaxed_in": "r²SCAN", "before_relaxation": {"source": "a calculated one from the Alexandria database", "space_group": "P4/nmm", "origin_choice": 2, "cell": {"a": 4.158, "c": 9.83}, "sites": [["La", "2c", 0.25, 0.25, 0.2525], ["Co", "2a", 0.75, 0.25, 0], ["Co", "2c", 0.25, 0.25, 0.627], ["Ge", "2b", 0.75, 0.25, 0.5], ["Ge", "2c", 0.25, 0.25, 0.8742]]}}, "notes_on_the_results": {"notes": ["The crystal lies 78 meV per atom above another structure of this formula, one from the Materials Project in space group I4/mmm. That structure has a formation energy of −0.537 eV per atom and 17.4 Å³ per atom, and is listed with 5 atoms in its primitive cell. On its own mesh of k-points, that structure's gap is zero in r²SCAN. The Materials Project or the COD lists a sample in that space group.", "The relaxed crystal is itself among the listed phases, one built by analogy with a form of LaIr₂Ge₂.", "In its magnetic order, a distortion strains the crystal by up to 0.5%, which is averaged out in the structure that is given."]}, "run_times": {"relaxation_and_ground_state": ["The learned potential PET-OMat, first guess at the structure, which DFT may not use (10 atoms): 9 s on 4 vCPUs (Intel Xeon).", "r²SCAN single point, 7 runs (10 atoms): from 8 s to 27 s (both of those: 64 k-points, spin-polarised) on 4 vCPUs, summing to 2.3 min.", "r²SCAN single point, 14 runs (spin-polarised): from 10 s (10 atoms, 576 k-points) to 51 s (20 atoms, 280 k-points) on 16 vCPUs, summing to 5.5 min.", "r²SCAN relaxation, 6 runs (spin-polarised): from 17 s (10 atoms, 256 k-points, 6 steps) to 69 s (20 atoms, 128 k-points, 8 steps) on 16 vCPUs, summing to 3.2 min.", "r²SCAN single point with band energies (20 atoms, 280 k-points, bands at 150 k-points, spin-polarised): 67 s on 16 vCPUs (AMD EPYC).", "Together these used 2.8 vCPU-hours."]}}